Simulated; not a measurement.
{"formula": "Cd2ScSbO6", "space_group": "R3", "property": "elastic stiffness", "method": {"name": "r²SCAN, from the stresses under strains of about 1% with the atoms relaxed, at 0 K", "program": "dft", "known_error": "In our tests of r²SCAN on semiconductors and insulators without moments, the bulk modulus was typically 6% from the measured one (167 crystals), and the shear modulus 4%, mostly too high (57)."}, "notes": ["The constants are the independent ones, in Voigt's notation, with x along a and y in the plane of a and b.", "The first three moduli are a polycrystal's, as Hill's means of Reuss's and Voigt's bounds, and they give the sound speeds and the Debye temperature. The hydrostatic bulk modulus is a single crystal's, in the limit of zero pressure. The minimum conductivity is Cahill's estimate of what vibrations alone would carry in the same solid fully disordered, at high temperature, and isn't the crystal's.", "An elastically stable crystal can still have unstable vibrations.", "The values leave out spin–orbit coupling.", "The remaining notes are on the crystal's structure and ground state.", "The gap in r²SCAN is typically 20 to 30% too narrow, by our tests."], "values": {"bulk_modulus_GPa": 168, "shear_modulus_GPa": 80.1, "young_modulus_GPa": 207, "poisson_ratio": 0.29, "elastically_stable": true, "elastic_constants_GPa": {"C11": 316, "C12": 146, "C13": 110, "C33": 203, "C44": 82.2, "C14": -6.4, "C15": -4.0}, "density_g_per_cm3": 6.64, "hydrostatic_bulk_modulus_GPa": 163, "bulk_modulus_bounds_GPa": [163, 174], "shear_modulus_bounds_GPa": [79.0, 81.2], "universal_anisotropy_index": 0.21, "bulk_over_shear_modulus": 2.1, "young_moduli_along_x_y_z_GPa": [226, 226, 150], "linear_compressibilities_along_x_y_z_per_TPa": [1.34, 1.34, 3.48], "longitudinal_sound_speed_km_per_s": 6.44, "transverse_sound_speed_km_per_s": 3.47, "mean_sound_speed_km_per_s": 3.88, "debye_temperature_K": 501, "minimum_lattice_thermal_conductivity_W_per_m_K": 1.4}, "structure": {"cell": {"a": 5.494, "c": 13.991}, "sites": [["Cd", "3a", 0, 0, 0], ["Cd", "3a", 0, 0, 0.4973], ["Sc", "3a", 0, 0, 0.23], ["Sb", "3a", 0, 0, 0.7271], ["O", "9b", 0.0025, 0.3987, 0.4691], ["O", "9b", 0.0735, 0.7191, 0.3065]], "relaxed_in": "r²SCAN", "starting_structure": "a calculated one from the Alexandria database"}, "ground_state": {"method": "r²SCAN", "program": "dft", "energy_above_hull_meV_per_atom": 0, "magnetic_order": "none"}, "run_times": {"this_property": ["r²SCAN relaxation in a fixed cell for the elastic constants, 5 runs (10 atoms, 162 k-points): from 16 s (2 steps) to 61 s (5 steps) on 4 vCPUs, summing to 3.2 min."]}}